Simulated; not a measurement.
{"formula": "BaIr6Ga12", "space_group": "R-3m", "property": "relaxed structure and formation energy", "method": {"name": "r²SCAN", "program": "our DFT code", "known_error": "On alloys and other crystals with few anions or none in our tests, it missed measured formation enthalpies by 0.05 eV per atom and volumes by 1.5% on average. Its competing phases and elements may have used any of our builds. Put on one zero, their energies agreed within 0.13 meV per atom in nine of ten, but about one magnetic run in fifty ended in another state."}, "notes": ["A learned potential took the relaxation's first steps, and DFT finished it. No distortion of lower symmetry was looked for, except any that an order of spins or orbitals brings, so the crystal may be unstable against one.", "The values with spin–orbit coupling rest on a further run, with no atom moved. All the others leave it out. In our tests on six compounds, our DFT code and VASP differed by 0.01 eV per atom on average in the coupling's effect on the formation energy.", "The hull is built from a list of measured and predicted phases of these elements, in the same method. Most of those were relaxed by a learned potential and then loosely by DFT, which in a few left the potential's cell as it was.", "In our tests the cohesive energies of 22 transition metals missed by 0.4 eV per atom on average, and a compound carries its elements' errors in proportion.", "The states at the Fermi level are averaged over about 0.1 eV.", "A label such as Ga1 counts that element's sites, in the structure's order.", "The formation energy is relative to bcc Ba, fcc Ir and α-Ga.", "Our list of phases has no other structure of this formula, so none was compared."], "structure": {"cell": {"a": 11.491, "c": 8.609}, "sites": [["Ba", "3a", 0, 0, 0], ["Ir", "18h", 0.1366, 0.8634, 0.5928], ["Ga", "18g", 0.3823, 0, 0.5], ["Ga", "18h", 0.096, 0.904, 0.3183]], "relaxed_in": "r²SCAN", "before_relaxation": {"source": "a calculated one from the Alexandria database", "space_group": "R-3m", "cell": {"a": 11.592, "c": 8.715}, "sites": [["Ba", "3a", 0, 0, 0], ["Ir", "18h", 0.1372, 0.8628, 0.5919], ["Ga", "18g", 0.3825, 0, 0.5], ["Ga", "18h", 0.0956, 0.9044, 0.3182]]}}, "values": {"formation_energy_eV_per_atom": -0.533, "energy_above_hull_meV_per_atom": 1, "cohesive_energy_eV_per_atom": 4.68, "band_gap_eV": 0.0, "states_at_fermi_level_per_eV_per_atom": 0.26, "unenhanced_sommerfeld_coefficient_mJ_per_K2_per_mol_of_atoms": 0.62, "density_g_per_cm3": 10.76, "volume_Å3_per_atom": 17.27, "magnetic_order": "none", "formation_energy_with_spin_orbit_eV_per_atom": -0.519, "band_gap_with_spin_orbit_eV": 0.0, "states_at_fermi_level_with_spin_orbit_per_eV_per_atom": 0.28, "dimensions_of_bonding": 3, "is_polar": false, "nearest_neighbours_Å": {"Ir–Ga": 2.5, "Ba–Ga": 3.34}, "neighbours": {"Ba": "18 Ga (6 at 3.34 and 12 at 3.86 Å)", "Ir": "8 Ga (7 at 2.50 to 2.58 and 1 at 2.91 Å)", "Ga1": "4 Ir (2 at 2.54 and 2 at 2.58 Å), 7 Ga at 2.71 to 3.29 Å and 2 Ba at 3.86 Å", "Ga2": "4 Ir (1 at 2.50, 2 at 2.54 and 1 at 2.91 Å), 3 Ga (2 at 2.72 and 1 at 2.82 Å) and 1 Ba at 3.34 Å [4 more Ga at 3.29 to 3.31 Å]"}, "shortest_distances_of_other_pairs_Å": {"Ir–Ir": 3.15, "Ba–Ir": 3.97}, "lowest_mixture_of_other_formulas": [{"formula": "IrGa2", "space_group": "Cmcm", "share_of_atoms": 0.695, "formation_energy_eV_per_atom": -0.499, "structure_is_from": "the Materials Project"}, {"formula": "BaIr2Ga3", "space_group": "Cmcm", "share_of_atoms": 0.253, "formation_energy_eV_per_atom": -0.632, "structure_is_from": "OQMD"}, {"formula": "BaGa4", "space_group": "I4/mmm", "share_of_atoms": 0.053, "formation_energy_eV_per_atom": -0.509, "structure_is_from": "the Materials Project"}], "energy_above_that_mixture_meV_per_atom": 1}, "notes_on_the_results": {"notes": ["The relaxed crystal is itself among the listed phases, one from Alexandria.", "No lower state came from starting with parallel spins."]}, "run_times": {"relaxation_and_ground_state": ["The learned potential PET-MAD, first guess at the structure, which DFT may not use (19 atoms): 13 s on 4 vCPUs (Intel Xeon).", "Our DFT code, r²SCAN single point, 2 runs (19 atoms): 12 s (100 k-points, light settings) and 15 s (28 k-points, spin-polarised) on 4 vCPUs (AMD EPYC).", "Our DFT code, r²SCAN single point, 3 runs (19 atoms): from 8 s (100 k-points, spin-polarised, light settings) to 22 s (7×7×7 k-mesh) on 16 vCPUs (AMD EPYC), summing to 39 s.", "Our DFT code, r²SCAN relaxation, 2 runs (19 atoms): 8 s (5×5×5 k-mesh, 6 steps) and 18 s (7×7×7 k-mesh, 4 steps) on 16 vCPUs (AMD EPYC).", "Our DFT code, r²SCAN single point with band energies (19 atoms, 175 k-points, bands at 103 k-points): 24 s on 16 vCPUs (AMD EPYC).", "Our DFT code, r²SCAN single point with density of states (19 atoms, 4×4×4 k-mesh, 8×8×8 k-mesh for the density of states): 12 s on 16 vCPUs (AMD EPYC).", "Our DFT code, r²SCAN+SOC single point with density of states (19 atoms, 4×4×4 k-mesh, 8×8×8 k-mesh for the density of states): 50 s on 16 vCPUs (AMD EPYC).", "Together these used 43 vCPU-minutes."]}}